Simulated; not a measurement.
{"formula": "B17H17S2", "space_group": "P-1", "property": "electric field gradients and quadrupole couplings", "method": {"name": "r²SCAN+rVV10", "program": "dft", "known_error": "In our tests on 74 crystals, 83 quadrupole couplings of various elements lay typically 10% from the measured ones, and within 25% four times in five, though small ones can be far off."}, "notes": ["The gradients are for atoms at rest. Vzz is the tensor's principal value of largest size. A coupling is the size of eQVzz/h, for the isotope's tabulated quadrupole moment Q (Stone, IAEA, INDC(NDS)-0833, 2021). A site's number counts its element's sites in the structure's order.", "Our tests had no ²H.", "The remaining notes are on the crystal's structure and ground state.", "In a crystal of molecules, the gap in r²SCAN+rVV10 was typically 35 to 45% narrower than by G₀W₀ in our tests."], "caution": "Some of these results are doubtful; see the notes after them.", "structure": {"cell": {"a": 6.849, "b": 9.621, "c": 11.479, "alpha": 100.58, "beta": 97.32, "gamma": 110.26}, "sites": [["B", "2i", 0.039, 0.1073, 0.2209], ["B", "2i", 0.0666, 0.7564, 0.8133], ["B", "2i", 0.0777, 0.2821, 0.3366], ["B", "2i", 0.1588, 0.6611, 0.6997], ["B", "2i", 0.1795, 0.0687, 0.7795], ["B", "2i", 0.2125, 0.2313, 0.728], ["B", "2i", 0.2193, 0.9509, 0.8665], ["B", "2i", 0.274, 0.0811, 0.6457], ["B", "2i", 0.2934, 0.2663, 0.8844], ["B", "2i", 0.3321, 0.6678, 0.2296], ["B", "2i", 0.3441, 0.8278, 0.8023], ["B", "2i", 0.3611, 0.8142, 0.6538], ["B", "2i", 0.3895, 0.0049, 0.7568], ["B", "2i", 0.4188, 0.6784, 0.082], ["B", "2i", 0.4381, 0.2738, 0.659], ["B", "2i", 0.4442, 0.8603, 0.3314], ["B", "2i", 0.4583, 0.3859, 0.8067], ["H", "2i", 0.0086, 0.6881, 0.8868], ["H", "2i", 0.0597, 0.2561, 0.6935], ["H", "2i", 0.077, 0.133, 0.3365], ["H", "2i", 0.1538, 0.5366, 0.6978], ["H", "2i", 0.19, 0.1063, 0.181], ["H", "2i", 0.1744, 0.0047, 0.5486], ["H", "2i", 0.1575, 0.5862, 0.2292], ["H", "2i", 0.2011, 0.312, 0.9533], ["H", "2i", 0.2528, 0.3756, 0.3722], ["H", "2i", 0.2608, 1.0003, 0.9731], ["H", "2i", 0.2973, 0.6001, -0.0086], ["H", "2i", 0.3473, 0.9034, 0.3978], ["H", "2i", 0.4155, 0.2208, 0.9493], ["H", "2i", 0.4468, 0.3262, 0.573], ["H", "2i", 0.4872, 0.8247, 0.8706], ["H", "2i", 0.4851, 0.517, 0.8195], ["H", "2i", 0.511, 0.8089, 0.615], ["S", "2i", 0.0995, 0.712, 0.5475], ["S", "2i", 0.325, 0.8411, 0.1583]], "relaxed_in": "r²SCAN+rVV10", "starting_structure": "a measured one from the Crystallography Open Database"}, "values": {"sites": {"B1": {"Vzz_1e21_V_per_m2": -1.28, "asymmetry": 0.86, "Vzz_axis": "towards a neighbouring H", "isotope": "11B", "quadrupole_coupling_size_MHz": 1.26, "highest_NQR_line_MHz": 0.703}, "B2": {"Vzz_1e21_V_per_m2": -1.17, "asymmetry": 0.64, "Vzz_axis": "towards a neighbouring H", "isotope": "11B", "quadrupole_coupling_size_MHz": 1.15, "highest_NQR_line_MHz": 0.612}, "B3": {"Vzz_1e21_V_per_m2": -1.95, "asymmetry": 0.46, "Vzz_axis": "at 13° to the line to its nearest atom, an H", "isotope": "11B", "quadrupole_coupling_size_MHz": 1.91, "highest_NQR_line_MHz": 0.988}, "B4": {"Vzz_1e21_V_per_m2": -1.86, "asymmetry": 0.31, "Vzz_axis": "at 14° to the line to its nearest atom, an H", "isotope": "11B", "quadrupole_coupling_size_MHz": 1.83, "highest_NQR_line_MHz": 0.93}, "B5": {"Vzz_1e21_V_per_m2": -0.81, "asymmetry": 0.68, "Vzz_axis": "at 22° to its shortest bond (to B)", "isotope": "11B", "quadrupole_coupling_size_MHz": 0.795, "highest_NQR_line_MHz": 0.427}, "B6": {"Vzz_1e21_V_per_m2": -1.38, "asymmetry": 0.02, "Vzz_axis": "towards a neighbouring H", "isotope": "11B", "quadrupole_coupling_size_MHz": 1.35, "highest_NQR_line_MHz": 0.677}, "B7": {"Vzz_1e21_V_per_m2": -1.44, "asymmetry": 0.57, "Vzz_axis": "towards a neighbouring H", "isotope": "11B", "quadrupole_coupling_size_MHz": 1.41, "highest_NQR_line_MHz": 0.742}, "B8": {"Vzz_1e21_V_per_m2": -1.22, "asymmetry": 0.74, "Vzz_axis": "towards a neighbouring H", "isotope": "11B", "quadrupole_coupling_size_MHz": 1.2, "highest_NQR_line_MHz": 0.652}, "B9": {"Vzz_1e21_V_per_m2": -1.53, "asymmetry": 0.55, "Vzz_axis": "towards a neighbouring H", "isotope": "11B", "quadrupole_coupling_size_MHz": 1.5, "highest_NQR_line_MHz": 0.786}, "B10": {"Vzz_1e21_V_per_m2": -2.18, "asymmetry": 0.74, "Vzz_axis": "at 14° to the line to its nearest atom, an H", "isotope": "11B", "quadrupole_coupling_size_MHz": 2.14, "highest_NQR_line_MHz": 1.16}, "B11": {"Vzz_1e21_V_per_m2": 1.31, "asymmetry": 0.95, "Vzz_axis": "at 83° to the line to its nearest atom, an H", "isotope": "11B", "quadrupole_coupling_size_MHz": 1.28, "highest_NQR_line_MHz": 0.731}, "B12": {"Vzz_1e21_V_per_m2": -2.04, "asymmetry": 0.8, "Vzz_axis": "at 12° to the line to its nearest atom, an H", "isotope": "11B", "quadrupole_coupling_size_MHz": 2.01, "highest_NQR_line_MHz": 1.1}, "B13": {"Vzz_1e21_V_per_m2": 1.32, "asymmetry": 0.36, "Vzz_axis": "towards a neighbouring S", "isotope": "11B", "quadrupole_coupling_size_MHz": 1.29, "highest_NQR_line_MHz": 0.66}, "B14": {"Vzz_1e21_V_per_m2": -2.13, "asymmetry": 0.45, "Vzz_axis": "at 15° to the line to its nearest atom, an H", "isotope": "11B", "quadrupole_coupling_size_MHz": 2.09, "highest_NQR_line_MHz": 1.08}, "B15": {"Vzz_1e21_V_per_m2": -1.25, "asymmetry": 0.16, "Vzz_axis": "towards a neighbouring H", "isotope": "11B", "quadrupole_coupling_size_MHz": 1.22, "highest_NQR_line_MHz": 0.614}, "B16": {"Vzz_1e21_V_per_m2": -2.27, "asymmetry": 0.48, "Vzz_axis": "at 14° to the line to its nearest atom, an H", "isotope": "11B", "quadrupole_coupling_size_MHz": 2.22, "highest_NQR_line_MHz": 1.15}, "B17": {"Vzz_1e21_V_per_m2": -1.14, "asymmetry": 0.39, "Vzz_axis": "towards a neighbouring H", "isotope": "11B", "quadrupole_coupling_size_MHz": 1.12, "highest_NQR_line_MHz": 0.575}, "H1": {"Vzz_1e21_V_per_m2": 2.03, "asymmetry": 0.02, "isotope": "2H", "quadrupole_coupling_size_MHz": 0.14, "highest_NQR_line_MHz": 0.106}, "H2": {"Vzz_1e21_V_per_m2": 2.02, "asymmetry": 0.01, "isotope": "2H", "quadrupole_coupling_size_MHz": 0.139, "highest_NQR_line_MHz": 0.105}, "H3": {"Vzz_1e21_V_per_m2": 1.09, "asymmetry": 0.8, "isotope": "2H", "quadrupole_coupling_size_MHz": 0.075, "highest_NQR_line_MHz": 0.072}, "H4": {"Vzz_1e21_V_per_m2": 2.03, "asymmetry": 0.01, "isotope": "2H", "quadrupole_coupling_size_MHz": 0.141, "highest_NQR_line_MHz": 0.106}, "H5": {"Vzz_1e21_V_per_m2": 2.06, "asymmetry": 0.04, "isotope": "2H", "quadrupole_coupling_size_MHz": 0.142, "highest_NQR_line_MHz": 0.108}, "H6": {"Vzz_1e21_V_per_m2": 2.01, "asymmetry": 0.03, "isotope": "2H", "quadrupole_coupling_size_MHz": 0.139, "highest_NQR_line_MHz": 0.105}, "H7": {"Vzz_1e21_V_per_m2": 2.04, "asymmetry": 0.04, "isotope": "2H", "quadrupole_coupling_size_MHz": 0.141, "highest_NQR_line_MHz": 0.107}, "H8": {"Vzz_1e21_V_per_m2": 2.02, "asymmetry": 0.04, "isotope": "2H", "quadrupole_coupling_size_MHz": 0.139, "highest_NQR_line_MHz": 0.106}, "H9": {"Vzz_1e21_V_per_m2": 2.0, "asymmetry": 0.03, "isotope": "2H", "quadrupole_coupling_size_MHz": 0.138, "highest_NQR_line_MHz": 0.105}, "H10": {"Vzz_1e21_V_per_m2": 2.0, "asymmetry": 0.02, "isotope": "2H", "quadrupole_coupling_size_MHz": 0.138, "highest_NQR_line_MHz": 0.104}, "H11": {"Vzz_1e21_V_per_m2": 2.01, "asymmetry": 0.03, "isotope": "2H", "quadrupole_coupling_size_MHz": 0.139, "highest_NQR_line_MHz": 0.106}, "H12": {"Vzz_1e21_V_per_m2": 2.04, "asymmetry": 0.02, "isotope": "2H", "quadrupole_coupling_size_MHz": 0.141, "highest_NQR_line_MHz": 0.106}, "H13": {"Vzz_1e21_V_per_m2": -1.12, "asymmetry": 0.57, "isotope": "2H", "quadrupole_coupling_size_MHz": 0.078, "highest_NQR_line_MHz": 0.069}, "H14": {"Vzz_1e21_V_per_m2": 2.03, "asymmetry": 0.0, "isotope": "2H", "quadrupole_coupling_size_MHz": 0.14, "highest_NQR_line_MHz": 0.105}, "H15": {"Vzz_1e21_V_per_m2": 2.04, "asymmetry": 0.04, "isotope": "2H", "quadrupole_coupling_size_MHz": 0.141, "highest_NQR_line_MHz": 0.107}, "H16": {"Vzz_1e21_V_per_m2": 2.02, "asymmetry": 0.01, "isotope": "2H", "quadrupole_coupling_size_MHz": 0.14, "highest_NQR_line_MHz": 0.105}, "H17": {"Vzz_1e21_V_per_m2": 2.04, "asymmetry": 0.03, "isotope": "2H", "quadrupole_coupling_size_MHz": 0.141, "highest_NQR_line_MHz": 0.107}, "S1": {"Vzz_1e21_V_per_m2": -11.3, "asymmetry": 0.16, "isotope": "33S", "quadrupole_coupling_size_MHz": 19.0, "highest_NQR_line_MHz": 9.54}, "S2": {"Vzz_1e21_V_per_m2": -13.5, "asymmetry": 0.42, "isotope": "33S", "quadrupole_coupling_size_MHz": 22.7, "highest_NQR_line_MHz": 11.7}}}, "ground_state": {"method": "r²SCAN+rVV10", "program": "dft", "energy_above_hull_meV_per_atom": 43, "magnetic_order": "none"}, "notes_on_the_results": {"notes": ["By Löwdin's projections, B10's p orbital along the axis of Vzz holds 1.00 electrons, and the two across it 0.65 each on average; B14's p orbital along the axis of Vzz holds 1.00 electrons, and the two across it 0.68 each on average; B16's p orbital along the axis of Vzz holds 1.00 electrons, and the two across it 0.64 each on average. These counts move charge from anions to cations, so they compare only between sites with like neighbours, and to about 0.03 electron. In our tests such counts followed large changes of a gradient, but not always those of about 10%.", "Where the asymmetry is near 1, Vzz's sign and axis say little."]}, "run_times": {"this_property": ["r²SCAN+rVV10 single point with electric field gradients (72 atoms, 72 k-points): 25 s on 16 vCPUs (AMD EPYC).", "r²SCAN+rVV10 single point (72 atoms, 72 k-points): 44 s on 16 vCPUs (AMD EPYC).", "Together these used 18 vCPU-minutes."]}}